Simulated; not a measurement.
{"formula": "La2TiN3H", "space_group": "Immm", "property": "spin–orbit splittings at the band edges", "method": {"name": "r²SCAN with spin–orbit coupling", "program": "dft", "known_error": "In our tests on 11 semiconductors with no atom heavier than tellurium, r²SCAN's split-off energies were typically 5% under the measured ones (in Carrier and Wei, arXiv:cond-mat/0403409), while its gaps are usually too narrow, and its spin splittings have had only one test against measurement (Sakano et al., arXiv:1205.3005)."}, "notes": ["The bands, and so the gap, were made self-consistent with spin–orbit coupling, with no atom moved.", "The crystal has an inversion, which with time reversal keeps every level twofold, so no band's spins are split.", "Coordinates of k are in the reciprocal axes of the conventional cell."], "caution": "The crystal's structure or ground state is in some doubt; see the notes after the results.", "values": {"r²SCAN_gap_without_the_coupling_eV": 0.29, "r²SCAN_gap_with_the_coupling_eV": 0.28, "valence_top_at": "zone-boundary point k = (0.5, 0, 0.5)", "conduction_bottom_at": "zone-boundary point k = (0.5, 0, 0.5)", "valence_spin_splitting_meV": 0, "valence_spin_splitting_coefficient_α_eV_Å": 0, "conduction_spin_splitting_meV": 0, "conduction_spin_splitting_coefficient_α_eV_Å": 0}, "structure": {"cell": {"a": 3.722, "b": 3.98, "c": 12.973}, "sites": [["La", "4i", 0, 0, 0.3513], ["Ti", "2a", 0, 0, 0], ["N", "2d", 0.5, 0, 0.5], ["N", "4i", 0, 0, 0.1595], ["H", "2b", 0, 0.5, 0.5]], "relaxed_in": "r²SCAN", "starting_structure": "a calculated one, made by putting other elements into a structure from the Materials Project or the Crystallography Open Database and relaxing it with the learned potential PET-OMat"}, "ground_state": {"method": "r²SCAN", "program": "dft", "energy_above_hull_meV_per_atom": 0, "magnetic_order": "none"}, "notes_on_the_results": {"notes": ["Without the coupling, neither edge is a threefold level that lies clear of the other bands, so no split-off energy is given.", "The remaining notes are on the crystal's structure and ground state.", "In r²SCAN, a gap as narrow as this crystal's is often half the real one, or less."]}, "run_times": {"this_property": ["r²SCAN+SOC single point with band energies (7 atoms, 147 k-points, with a search for the band edges over many further k-points): 6 s on 16 vCPUs (AMD EPYC)."]}}